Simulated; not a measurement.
{"formula": "Ca2Rh2Al3", "space_group": "C2/m", "property": "electric field gradients and quadrupole couplings", "method": {"name": "r²SCAN", "program": "dft", "known_error": "In our tests on 74 crystals, 83 quadrupole couplings of various elements lay typically 10% from the measured ones, and within 25% four times in five, though small ones can be far off."}, "notes": ["The gradients are for atoms at rest. Vzz is the tensor's principal value of largest size. A coupling is the size of eQVzz/h, for the isotope's tabulated quadrupole moment Q (Stone, IAEA, INDC(NDS)-0833, 2021). A site's number counts its element's sites in the structure's order."], "caution": "Some of these results are doubtful; see the notes after them.", "structure": {"cell": {"a": 10.71, "b": 3.992, "c": 7.309, "beta": 117.28}, "sites": [["Ca", "4i", 0.3597, 0, 0.2292], ["Rh", "4i", 0.3726, 0, 0.7904], ["Al", "2a", 0, 0, 0], ["Al", "4i", 0.1524, 0, 0.4373]], "relaxed_in": "r²SCAN", "starting_structure": "a calculated one from the Open Quantum Materials Database"}, "values": {"sites": {"Ca": {"Vzz_1e21_V_per_m2": -3.94, "asymmetry": 0.25, "isotope": "43Ca", "quadrupole_coupling_size_MHz": 3.89, "highest_NQR_line_MHz": 0.828}, "Rh": {"Vzz_1e21_V_per_m2": -10.9, "asymmetry": 0.17}, "Al1": {"Vzz_1e21_V_per_m2": 4.09, "asymmetry": 0.52, "Vzz_axis": "at 86° to its shortest bond (to Rh)", "isotope": "27Al", "quadrupole_coupling_size_MHz": 14.5, "highest_NQR_line_MHz": 4.15}, "Al2": {"Vzz_1e21_V_per_m2": 2.75, "asymmetry": 0.62, "Vzz_axis": "at 73° to its shortest bond (to Rh)", "isotope": "27Al", "quadrupole_coupling_size_MHz": 9.76, "highest_NQR_line_MHz": 2.75}}}, "ground_state": {"method": "r²SCAN", "program": "dft", "energy_above_hull_meV_per_atom": 16, "magnetic_order": "none"}, "notes_on_the_results": {"notes": ["By Löwdin's projections, Al1's p orbital along the axis of Vzz holds 0.69 electrons, and the two across it 0.79 each on average; Al2's p orbital along the axis of Vzz holds 0.75 electrons, and the two across it 0.77 each on average. These counts move charge from anions to cations, so they compare only between sites with like neighbours, and to about 0.03 electron. In our tests an imbalance of under 0.2 electron followed the gradient poorly.", "At Ca and Rh, a coarser mesh of k-points may change the gradient by up to a quarter, or by 0.04 × 10²¹ V/m² where it is small."]}, "run_times": {"this_property": ["r²SCAN single point with electric field gradients, 2 runs (7 atoms): 10 s (1,323 k-points) and 19 s (2,916 k-points) on 16 vCPUs (AMD EPYC).", "r²SCAN single point (7 atoms, 735 k-points): 10 s on 16 vCPUs (AMD EPYC).", "Together these used 10 vCPU-minutes."]}}